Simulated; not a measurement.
{"formula": "Sb2TeS5", "space_group": "Cmcm", "property": "infrared spectrum", "method": {"name": "r²SCAN+rVV10, from the harmonic vibrations at Γ and the Born charges, with the response to a field in r²SCAN", "program": "dft", "known_error": "In our tests of r²SCAN on 200 measured infrared and Raman lines of 41 crystals, half of the frequencies were within 1.6% and nine in ten within 7%, soft ones worst, but no intensity was compared with a measurement."}, "notes": ["By symmetry, the optical modes are 8Ag + 5B1g + 3B2g + 8B3g, seen in Raman spectra alone; 7B1u + 7B2u + 4B3u, seen in infrared spectra alone; and 3Au, seen in neither.", "Only a few kinds of bond are examined in naming a mode's motion, so it may also stretch others.", "The lines are at their harmonic, transverse frequencies, and a negative one is imaginary. Stability away from Γ wasn't calculated. Intensities are areas, averaged over directions and for a mole of the formula as it's written. A relative one has the largest as 100, and is null where symmetry forbids the line. Brackets give the direction of the field that is absorbed. Only the main shares of the kinetic energy are given.", "The values leave out spin–orbit coupling.", "The remaining notes are on the crystal's structure and ground state.", "Without spin–orbit coupling, a narrow gap in r²SCAN+rVV10 of a compound of Sb, Te, Hg or Tl can be too wide as well as too narrow."], "caution": "Some of these results are doubtful; see the notes after them.", "structure": {"cell": {"a": 5.376, "b": 14.383, "c": 12.362}, "sites": [["Sb", "8f", 0, 0.1677, 0.0648], ["Te", "4c", 0, 0.8305, 0.25], ["S", "4c", 0, 0.289, 0.25], ["S", "8f", 0, 0.0589, 0.609], ["S", "8f", 0, 0.3082, 0.5488]], "relaxed_in": "r²SCAN+rVV10", "starting_structure": "a calculated one from the Alexandria database"}, "values": {"infrared_active_lines": 18, "strongest_line_cm-1": null, "as_calculated_for_the_unstable_structure": {"strongest_line_cm-1": null, "its_intensity_km_per_mol": null, "total_intensity_km_per_mol": 12923, "highest_polar_longitudinal_frequency_cm-1": 374, "lines": [{"frequency_cm-1": -195, "symmetry": "B3u (∥ a)", "relative_intensity": 69, "raman_active": false, "kinetic_energy": "S 77%, Te 22%", "motion": "stretches Te–S"}, {"frequency_cm-1": -194, "symmetry": "B1g", "relative_intensity": null, "raman_active": true, "kinetic_energy": "S 75%, Te 24%", "motion": "stretches Te–S"}, {"frequency_cm-1": -107, "symmetry": "Au", "relative_intensity": null, "raman_active": false, "kinetic_energy": "S 81%, Sb 19%", "motion": "stretches Sb–S"}, {"frequency_cm-1": -104, "symmetry": "B3u (∥ a)", "relative_intensity": 100, "raman_active": false, "kinetic_energy": "S 82%, Sb 17%", "motion": "stretches Sb–S"}, {"frequency_cm-1": -31, "symmetry": "B1u (∥ c)", "relative_intensity": 15, "raman_active": false, "kinetic_energy": "Sb 79%, S 21%", "motion": "stretches Sb–S"}, {"frequency_cm-1": 9, "symmetry": "B3g", "relative_intensity": null, "raman_active": true, "kinetic_energy": "Sb 75%, Te 21%"}, {"frequency_cm-1": 38, "symmetry": "Au", "relative_intensity": null, "raman_active": false, "kinetic_energy": "Sb 79%, S 21%"}, {"frequency_cm-1": 40, "symmetry": "B2g", "relative_intensity": null, "raman_active": true, "kinetic_energy": "Sb 91%"}, {"frequency_cm-1": 41, "symmetry": "B1g", "relative_intensity": null, "raman_active": true, "kinetic_energy": "Sb 70%, Te 24%"}, {"frequency_cm-1": 54, "symmetry": "Ag", "relative_intensity": null, "raman_active": true, "kinetic_energy": "Te 45%, Sb 43%"}, {"frequency_cm-1": 59, "symmetry": "B1g", "relative_intensity": null, "raman_active": true, "kinetic_energy": "S 47%, Te 29%, Sb 23%"}, {"frequency_cm-1": 66, "symmetry": "B3u (∥ a)", "relative_intensity": 2, "raman_active": false, "kinetic_energy": "Sb 36%, S 34%, Te 30%"}, {"frequency_cm-1": 67, "symmetry": "B1u (∥ c)", "relative_intensity": 14, "raman_active": false, "kinetic_energy": "S 61%, Sb 39%"}, {"frequency_cm-1": 74, "symmetry": "B2u (∥ b)", "relative_intensity": 0, "raman_active": false, "kinetic_energy": "Sb 59%, S 26%, Te 15%"}, {"frequency_cm-1": 81, "symmetry": "B2u (∥ b)", "relative_intensity": 0, "raman_active": false, "kinetic_energy": "Sb 49%, Te 39%"}, {"frequency_cm-1": 87, "symmetry": "B3g", "relative_intensity": null, "raman_active": true, "kinetic_energy": "Sb 74%, S 22%"}, {"frequency_cm-1": 89, "symmetry": "B2g", "relative_intensity": null, "raman_active": true, "kinetic_energy": "S 91%"}, {"frequency_cm-1": 89, "symmetry": "Ag", "relative_intensity": null, "raman_active": true, "kinetic_energy": "Sb 54%, S 32%"}, {"frequency_cm-1": 95, "symmetry": "Au", "relative_intensity": null, "raman_active": false, "kinetic_energy": "S 98%"}, {"frequency_cm-1": 99, "symmetry": "Ag", "relative_intensity": null, "raman_active": true, "kinetic_energy": "Sb 68%, S 22%"}, {"frequency_cm-1": 99, "symmetry": "B1g", "relative_intensity": null, "raman_active": true, "kinetic_energy": "S 72%, Te 22%"}, {"frequency_cm-1": 107, "symmetry": "B3u (∥ a)", "relative_intensity": 0, "raman_active": false, "kinetic_energy": "S 77%, Te 23%"}, {"frequency_cm-1": 113, "symmetry": "B3g", "relative_intensity": null, "raman_active": true, "kinetic_energy": "S 87%"}, {"frequency_cm-1": 120, "symmetry": "B1u (∥ c)", "relative_intensity": 2, "raman_active": false, "kinetic_energy": "Te 54%, S 35%"}, {"frequency_cm-1": 124, "symmetry": "B3g", "relative_intensity": null, "raman_active": true, "kinetic_energy": "S 39%, Te 39%, Sb 22%"}, {"frequency_cm-1": 133, "symmetry": "Ag", "relative_intensity": null, "raman_active": true, "kinetic_energy": "S 84%"}, {"frequency_cm-1": 144, "symmetry": "B2u (∥ b)", "relative_intensity": 0, "raman_active": false, "kinetic_energy": "S 95%"}, {"frequency_cm-1": 160, "symmetry": "B3g", "relative_intensity": null, "raman_active": true, "kinetic_energy": "S 83%", "motion": "stretches Sb–S"}, {"frequency_cm-1": 162, "symmetry": "Ag", "relative_intensity": null, "raman_active": true, "kinetic_energy": "S 87%", "motion": "stretches Sb–S"}, {"frequency_cm-1": 168, "symmetry": "B1u (∥ c)", "relative_intensity": 2, "raman_active": false, "kinetic_energy": "S 93%"}, {"frequency_cm-1": 190, "symmetry": "B2u (∥ b)", "relative_intensity": 1, "raman_active": false, "kinetic_energy": "S 84%"}, {"frequency_cm-1": 201, "symmetry": "B1u (∥ c)", "relative_intensity": 0, "raman_active": false, "kinetic_energy": "S 95%", "motion": "stretches Sb–S"}, {"frequency_cm-1": 208, "symmetry": "B3g", "relative_intensity": null, "raman_active": true, "kinetic_energy": "S 98%", "motion": "stretches Sb–S"}, {"frequency_cm-1": 245, "symmetry": "Ag", "relative_intensity": null, "raman_active": true, "kinetic_energy": "S 93%", "motion": "stretches Sb–S"}, {"frequency_cm-1": 246, "symmetry": "B2u (∥ b)", "relative_intensity": 3, "raman_active": false, "kinetic_energy": "S 87%", "motion": "stretches Sb–S"}, {"frequency_cm-1": 253, "symmetry": "B2g", "relative_intensity": null, "raman_active": true, "kinetic_energy": "S 100%", "motion": "stretches Sb–S"}, {"frequency_cm-1": 253, "symmetry": "B1g", "relative_intensity": null, "raman_active": true, "kinetic_energy": "S 100%", "motion": "stretches Sb–S"}, {"frequency_cm-1": 306, "symmetry": "Ag", "relative_intensity": null, "raman_active": true, "kinetic_energy": "S 86%", "motion": "stretches Sb–S"}, {"frequency_cm-1": 310, "symmetry": "B3g", "relative_intensity": null, "raman_active": true, "kinetic_energy": "S 85%", "motion": "stretches Sb–S"}, {"frequency_cm-1": 313, "symmetry": "B1u (∥ c)", "relative_intensity": 5, "raman_active": false, "kinetic_energy": "S 81%, Sb 18%", "motion": "stretches Sb–S"}, {"frequency_cm-1": 317, "symmetry": "B2u (∥ b)", "relative_intensity": 0, "raman_active": false, "kinetic_energy": "S 82%, Sb 17%", "motion": "stretches Sb–S"}, {"frequency_cm-1": 332, "symmetry": "B1u (∥ c)", "relative_intensity": 10, "raman_active": false, "kinetic_energy": "S 84%", "motion": "stretches Te–S"}, {"frequency_cm-1": 353, "symmetry": "B3g", "relative_intensity": null, "raman_active": true, "kinetic_energy": "S 82%, Te 17%", "motion": "stretches Te–S"}, {"frequency_cm-1": 359, "symmetry": "Ag", "relative_intensity": null, "raman_active": true, "kinetic_energy": "S 84%", "motion": "stretches Te–S"}, {"frequency_cm-1": 367, "symmetry": "B2u (∥ b)", "relative_intensity": 3, "raman_active": false, "kinetic_energy": "S 83%, Te 15%", "motion": "stretches Te–S"}]}}, "ground_state": {"method": "r²SCAN+rVV10", "program": "dft", "energy_above_hull_meV_per_atom": 120, "magnetic_order": "none"}, "notes_on_the_results": {"notes": ["The mode at 104i cm⁻¹ would give the strongest line if its frequency were real. No line or strength counts as a value, since the structure is unstable.", "The Born charges, as means over directions and each element's atoms, are 5.31 for Sb, 6.36 for Te and −3.40 for S. A line's dipole needn't follow from the mean Born charges, since their principal values run from 2.20 to 7.70 for Sb, from 1.23 to 11.73 for Te and from −11.54 to −0.07 for S.", "An imaginary frequency means that in r²SCAN+rVV10 the crystal would distort along that vibration. Moving the atoms along the vibration at 195i cm⁻¹ would lower the space group to Ama2."]}, "run_times": {"this_property": ["r²SCAN+rVV10 finite-difference Γ-point phonons with their ground state (16 atoms, 80 k-points): 2.7 min on 16 vCPUs (AMD EPYC).", "r²SCAN DFPT permittivity and Born charges with their ground state (16 atoms, 80 k-points, 675-point k-mesh for the density and further k-points of its own for the field's response): 17 s on one H100 GPU.", "Together these used 43 vCPU-minutes and 17 s of an H100."]}}